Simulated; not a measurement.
{"formula": "Pd5Pt4Ag", "space_group": "P4/mmm", "property": "magnetic ordering temperature, exchange couplings and magnons", "method": {"name": "r²SCAN linear response, with a classical Monte Carlo", "program": "The DFT code and UppASD 6.0.2"}, "notes": ["The spins are turned slightly, with all the electrons free to relax, and the energy is mapped on E = −Σ J e·e over pairs of unit vectors, so a positive J favours parallel spins.", "The Curie–Weiss temperature is much rougher than an ordering temperature, and can have the wrong sign where couplings compete.", "A coupling's neighbours are the number of such pairs that an atom of its first site has, on average.", "An element's sites are numbered as they come in the structure.", "The values leave out spin–orbit coupling."], "caution": "Some of these results are doubtful; see the notes after them.", "values": {"curie_temperature_K": 163, "mean_field_temperature_K": 233, "curie_weiss_temperature_K": 224, "model_keeps_the_order": true, "magnon_bandwidth_meV": 619, "mean_spins_with_what_they_induce_μB": {"Pd1": 0.29, "Pd2": 0.34, "Pt1": 0.31, "Pt2": 0.45}, "chief_couplings": [{"pair": "Pd2–Pt2", "distance_Å": 2.77, "neighbours": 4, "J_meV": 7.18}, {"pair": "Pd2–Pt2", "distance_Å": 12.88, "neighbours": 8, "J_meV": -0.05}, {"pair": "Pd2–Pt1", "distance_Å": 2.77, "neighbours": 4, "J_meV": 6.89}, {"pair": "Pd2–Pt1", "distance_Å": 4.8, "neighbours": 8, "J_meV": 0.48}, {"pair": "Pd1–Pd1", "distance_Å": 2.77, "neighbours": 4, "J_meV": 0.55}, {"pair": "Pd2–Pd2", "distance_Å": 2.77, "neighbours": 4, "J_meV": -0.94}, {"pair": "Pt1–Pt1", "distance_Å": 2.77, "neighbours": 4, "J_meV": 4.64}, {"pair": "Pt2–Pt2", "distance_Å": 2.77, "neighbours": 4, "J_meV": 4.23}, {"pair": "Pd1–Pt1", "distance_Å": 2.78, "neighbours": 8, "J_meV": 5.63}, {"pair": "Pt1–Pt2", "distance_Å": 3.92, "neighbours": 1, "J_meV": 1.46}]}, "structure": {"cell": {"a": 2.773, "c": 19.843}, "sites": [["Pd", "1a", 0, 0, 0], ["Pd", "2g", 0, 0, 0.1979], ["Pd", "2g", 0, 0, 0.3957], ["Pt", "2h", 0.5, 0.5, 0.0992], ["Pt", "2h", 0.5, 0.5, 0.2965], ["Ag", "1d", 0.5, 0.5, 0.5]], "relaxed_in": "r²SCAN", "starting_structure": "a calculated one from the Alexandria database"}, "ground_state": {"method": "r²SCAN", "program": "dft", "energy_above_hull_meV_per_atom": 16, "magnetic_order": "ferromagnetic", "kind_of_order_is_decided_in_this_method": false}, "notes_on_the_results": {"notes": ["In this calculation it is a metal. The moment on Pd3 (0.16 μB) counts as induced, and not as a spin. Induced moments are by Hirshfeld's partitioning.", "All of one atom's couplings add up to: Pd1 +51.9, Pd2 +61.2, Pt1 +67.1, Pt2 +54.9 meV. The model fades them out between 12 and 24 Å, and each sum is of the faded ones, though the chief couplings are given whole.", "In the model this order is stable against every small turn, so no spiral, canting or other order lies lower.", "In one direction its order has next to no stiffness, since its layers or chains are hardly coupled or since couplings cancel, and a lone layer or chain of such spins never quite orders. So the Monte Carlo's figure is only an estimate: the temperature at which the order spreads across the finite sample that was simulated, or across one of its layers. Whether and where the real crystal orders would depend on its anisotropy and on quantum fluctuations, which are left out. Couplings that oppose this order cancel 30% of those that favour it. The Monte Carlo's figure is sensitive to errors in that share.", "The magnons are from linear spin-wave theory without anisotropy, and the stiffness D of ħω = Dq² is 279 meV Å², the geometric mean of three principal values that run from 150 to 380. That is an exchange stiffness A of 1.8 pJ/m. But the long waves depend too much on distant couplings for that to be given as a value. The higher magnons would be broadened by the electrons' spin flips. The model holds these small moments at a fixed size, so its magnons may be far off.", "The response is on a k-mesh of 648 points, with a smearing of 0.1 eV.", "Moments this small change their size as they turn, which the model leaves out, so the temperatures may be wrong by a factor of two or more.", "A metal's distant couplings converge slowly. In our test on 142 metals of up to 16 atoms, by the force theorem, a k-mesh 1.5 times as fine, with the couplings faded out by 36 Å, changed the mean-field temperature by a median 1%. It changed those stiffnesses and magnon speeds that we would give as values by a median 3%, and one in ten by over 14%, and it reversed the order's stability against small turns in 9 of the metals.", "The remaining notes are on the crystal's structure and ground state.", "The magnetic order is undecided, since the lowest states are too close to rank with confidence. DFT often gives a metal weak moments that the real one lacks, so this one's may not be real.", "The moments vanish in a run with spin–orbit coupling, so the magnetic order that is given may exist only without it."]}, "run_times": {"this_property": ["r²SCAN single point (10 atoms, 98 k-points, spin-polarised, light settings): 12 s on 4 vCPUs (AMD EPYC).", "r²SCAN single point with exchange couplings (10 atoms, 648 k-points, spin-polarised): 14 min on 16 vCPUs (Intel Xeon).", "UppASD, classical Heisenberg Monte Carlo temperature scan with the model's ground state and spin waves (7 spins and 9,302 couplings per cell, supercells of some thousands of spins): 19 min on 4 vCPUs (Intel Xeon).", "Together these used 5.0 vCPU-hours."]}}